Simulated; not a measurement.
{"formula": "CaPtAs", "space_group": "I4_1md", "property": "electric field gradients and quadrupole couplings", "method": {"name": "r²SCAN", "program": "dft", "known_error": "In our tests on 74 crystals, 83 quadrupole couplings of various elements lay typically 10% from the measured ones, and within 25% four times in five, though small ones can be far off."}, "notes": ["The gradients are for atoms at rest. Vzz is the tensor's principal value of largest size. A coupling is the size of eQVzz/h, for the isotope's tabulated quadrupole moment Q (Stone, IAEA, INDC(NDS)-0833, 2021).", "Spin–orbit coupling is left out, which can move the gradients at and beside Pt. In our tests it moved some heavy elements' by next to nothing, and Bi's in Bi₂Se₃ by over half.", "The remaining notes are on the crystal's structure and ground state.", "A crystal with this formula and space group has been made, but this one began from another, predicted structure, and needn't have the same arrangement of atoms."], "caution": "Some of these results are doubtful; see the notes after them.", "values": {"sites": {"Ca": {"Vzz_1e21_V_per_m2": 0.39, "asymmetry": 0.13, "isotope": "43Ca", "quadrupole_coupling_size_MHz": 0.386, "highest_NQR_line_MHz": 0.083}, "Pt": {"Vzz_1e21_V_per_m2": null}, "As": {"Vzz_1e21_V_per_m2": -3.91, "asymmetry": 0.41, "Vzz_axis": "at right angles to c", "isotope": "75As", "quadrupole_coupling_size_MHz": 29.4, "highest_NQR_line_MHz": 15.1}}}, "structure": {"cell": {"a": 4.138, "c": 14.906}, "sites": [["Ca", "4a", 0, 0, 0], ["Pt", "4a", 0, 0, 0.4174], ["As", "4a", 0, 0, 0.5805]], "relaxed_in": "r²SCAN", "starting_structure": "a calculated one from the Alexandria database"}, "ground_state": {"method": "r²SCAN", "program": "dft", "energy_above_hull_meV_per_atom": 0, "magnetic_order": "none"}, "notes_on_the_results": {"notes": ["In 10²¹ V/m², Vzz comes out as +32.2 (asymmetry 0.19) at Pt. That isn't given as a value, since it's what is left of large parts that cancel, on which our codes have disagreed.", "By Löwdin's projections, As's p orbital along the axis of Vzz holds 1.38 electrons, and the two across it 1.25 each on average. These counts move charge from anions to cations, so they compare only between sites with like neighbours, and to about 0.03 electron. In our tests an imbalance of under 0.2 electron followed the gradient poorly.", "At Ca, a coarser mesh of k-points may change the gradient by up to a quarter, or by 0.04 × 10²¹ V/m² where it is small."]}, "run_times": {"this_property": ["r²SCAN single point with electric field gradients (6 atoms, 3,087 k-points): 19 s on 16 vCPUs (AMD EPYC).", "r²SCAN single point with electric field gradients (6 atoms, 1,728 k-points): 37 s on 4 vCPUs (AMD EPYC).", "r²SCAN single point (6 atoms, 800 k-points): 25 s on 4 vCPUs (AMD EPYC).", "Together these used 9.2 vCPU-minutes."]}}